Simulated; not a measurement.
{"step": "TaBr5* + Si* → TaBr4* + SiBr*", "covered_by": "Si*, 18 in the cell, or 11.8 a nm²", "face": "TaSi₂(10-12)", "about": "Part of a network of reactions for the thermal atomic layer deposition of TaSi2 on itself. The slab was cut from the crystal at rev-vdW-DF2's lattice (a = 4.800, c = 6.586 Å), and is 7.6 Å thick, with its lowest 52% of atoms held and Si outermost. In rev-vdW-DF2 it had the lowest surface energy of 24 endings of 6 low-index faces that aren't polar, each in its smallest cell, at chemical potentials midway between those of the film's equilibria with its two neighbouring solids. In rev-vdW-DF2's tests of this slab with Cl, CO and an adatom, a finer k-mesh than the energies' moved an energy of adsorption by up to 0.009 eV (0.6%), a wider cell (where the site was the same) by 0.01 eV (0.7%), and more held layers by 0.06 eV (3.8%), where the percentages are of those energies' mean size.", "method": "Plane-wave PAW DFT in our DFT code. rev-vdW-DF2 made the structures and vibrations, from starts that learned potentials proposed, and r²SCAN+rVV10, optB88-vdW and RPBE are single points on those structures. optB88-vdW is close kin to rev-vdW-DF2, so their agreement shows little. RPBE has no dispersion, so it binds large fragments too weakly, to the slab and to each other. A star marks what is adsorbed. Energies are electronic, with no zero-point energy unless they say so. PET-MAD ran with D3 dispersion. The slab is Ta27Si60, with its lowest 45 atoms held, in a cell of 1.53 nm² by 27.5 Å, with a dipole correction. Its k-mesh is 2×2 shifted for structures and 3×3 shifted for energies, which are extrapolated from a Gaussian smearing of 0.2 eV. Each energy had a search for lower electronic states. rev-vdW-DF2's also tested for a magnet, and the other methods have spin only where it found one. In a bond or a structure the slab's atoms are marked (s) and the layer's (l), and z is from the slab's highest atom under the layer alone. Atoms count as bonded within 1.22 times the sum of their covalent radii plus 0.1 Å, and hollows of different stacking aren't told apart. Wavenumbers are with the slab held still, so by the reduced mass the stretch of a bond to one of its atoms is too low, by up to about half where that atom is much the lighter. The layer is held still too, so the stretch of a heavy atom's bond to one of its light atoms can be several times too low. The layer serves as the surface. Its atoms stay near their places in the lowest arrangement found in which all touch the slab, and none of the slab's moves by over about 1.8 Å. Each energy is taken against that layer alone. Whatever the equation names is added to the whole layer. Whether such a layer would form, or last at a process's temperature, isn't tested here. Each reactant and product is at its lowest found, in a cell of its own with the whole layer.", "the_layer_alone_in_rev-vdW-DF2": {"copies_by_their_bonds": {"Si to 1 Si and 1 Ta": 5, "Si to 3 Si and 1 Ta": 4, "Si to 2 Si and 2 Ta": 4, "Si to 1 Si": 2, "Si to 4 Si and 2 Ta": 1, "Si to 1 Si and 2 Ta": 1, "no bond to the slab": 1}, "contacts_of_bonding_length_between_copies": {"Si–Si": 20}, "it_rebuilds_the_face": "It moves atoms of the slab by up to about 1.6 Å."}, "search": "The learned potential PET-MAD began 18 scans and 40 guesses with the bonds half made, and refined the lowest. DFT tried 2 of its lowest paths, and a lower one may exist. Moves between sites are taken to be faster than the step.", "known_errors": ["Against 15 barriers of small molecules on Ru, Rh, Ir and NiAl, derived from measurements (three are those of functionals that match molecular beams, one of them RPBE), the mean absolute error was 0.41 eV (46% of the mean size) in rev-vdW-DF2, 0.50 (55%) in r²SCAN+rVV10, 0.35 (39%) in optB88-vdW and 0.16 (18%) in RPBE. On average rev-vdW-DF2 put the 7 from the gas 0.56 eV (77%) too low, the 5 splittings on the surface 0.29 eV (31%) too low and the 3 recombinations 0.28 eV (22%) too high. In rev-vdW-DF2, 29 differences between them of over 0.2 eV (0.87 on average) were 58% off, and 86% had the right sign. So rev-vdW-DF2 missed our pass mark (0.2 eV and 25%, with differences under 50% off and 85% right in sign). RPBE met it. Trends between faces are barely tested. No measured case had a halogen, a precursor or a large ligand, or was on Mo or a silicide.", "In all 26 whole reactions that were checked against tabulated enthalpies (of metal halides, carbonyls and RuO₄), all four methods put the way from the gaseous precursor to the film too far uphill, by a mean 1.6 to 1.9 eV a molecule (47% to 57% of the mean size). Their spread doesn't show this error, and how it's shared among the steps is unknown.", "That check is of clean faces. Among spectators only two values were checked, water's binding among O on Ru and CO's barrier to burning among O on Rh (with 0.44 of a layer, against the measured 0.5), and the mean absolute error was 0.18 eV (20% of the mean size) in rev-vdW-DF2, 0.33 (37%) in r²SCAN+rVV10, 0.18 (21%) in optB88-vdW and 0.27 (30%) in RPBE. These are too few for a pass.", "A lower arrangement may exist. A fragment that is no step's reactant has seldom had such a start.", "Of 161 random states and tops on covered faces, a search twice as long from another seed found one lower by over 0.1 eV for 29 (18%), by 1.12 eV at most, and only a higher one for 25. It found one for 1 of the 2 that had none.", "In 14 random cases with no spin in the narrower cells, VASP's r²SCAN+rVV10 gave the saddles' heights over their two ends within 0.008 eV of this program's on average (1.0% of their mean size), and 0.04 eV at worst."], "outcome": "The top is a saddle that was converged on DFT's forces, with a negative curvature along its mode. DFT relaxations from its two sides gave the structures before and after it. Those could stop at 0.05 eV/Å, so either may be a shelf and no true minimum.", "top_above_the_reactants_eV": {"covered": {"rev-vdW-DF2": 0.69, "r²SCAN+rVV10": 0.83, "optB88-vdW": 0.69, "RPBE": 0.4, "range": "0.43 eV, 66% of their mean size (0.14 eV without RPBE)"}, "clean": {"rev-vdW-DF2": 1.11, "r²SCAN+rVV10": 1.26, "optB88-vdW": 1.05, "RPBE": 1.38}}, "rise_of_the_top_from_the_clean_face_eV": {"rev-vdW-DF2": 0.37, "r²SCAN+rVV10": 0.24, "optB88-vdW": 0.23, "RPBE": -0.51, "range": "0.88 eV, 261% of their mean size (0.14 eV without RPBE)", "signs": "differ, but only by RPBE's"}, "rates": {"about": "By transition-state theory, at kT/h over the highest in free energy of the top and the two sides, with no tunnelling, diffusion or count of equivalent paths. Where two fragments meet, a constant is per site, and is to be multiplied by both coverages. The adsorbate's atoms vibrate harmonically on a rigid slab, with imaginary modes and those under 50 cm⁻¹ raised to that, which understates the entropy of what is loosely bound. They leave out the layer's own vibrations and the entropy of its arrangements. The products apart have no energy here, so no rise to them is counted.", "°C": [200, 300, 400], "forward": {"rev-vdW-DF2_zero_point_change_to_the_top_eV": -0.02, "rev-vdW-DF2_prefactor_over_the_top_at_300_°C_per_s": "9.8e+12", "log10_rate_constant_per_s": {"rev-vdW-DF2": [5.8, 7.1, 8.0], "r²SCAN+rVV10": [4.3, 5.9, 6.9], "optB88-vdW": [5.7, 7.0, 7.9], "RPBE": [8.9, 9.6, 10.1], "range": [4.6, 3.7, 3.2], "range_without_RPBE": [1.5, 1.2, 1.1]}}}, "in_rev-vdW-DF2": {"apart": {"TaBr5*": "Ta to 2 Si; Br to 1 Si (×2)", "Si*": "Si to 4 Si"}, "along_the_path": {"before": {"eV_against_the_top_on_the_structures_mesh": -0.42, "parting_Ta1–Br5_Å": 2.52, "forming_Br5–Si7_Å": 3.9, "bonded": "Ta to 1 Si; Si to 5 Si and 1 Ta"}, "top": {"eV_against_the_top_on_the_structures_mesh": 0.0, "parting_Ta1–Br5_Å": 3.21, "forming_Br5–Si7_Å": 2.43, "bonded": "Ta to 1 Si; Si to 5 Si"}, "after": {"eV_against_the_top_on_the_structures_mesh": -0.04, "parting_Ta1–Br5_Å": 4.16, "forming_Br5–Si7_Å": 2.32, "bonded": "Ta to 1 Si; Si to 5 Si"}}, "at_the_top": {"bonds_to_the_slab_Å": {"Ta1–Si(l)": [2.67], "Si7–Si(l)": [2.41, 2.48, 2.61], "Si7–Si(s)": [2.7, 2.75]}, "own_bonds_Å": {"Ta1–Br2": 2.5, "Ta1–Br3": 2.41, "Ta1–Br4": 2.46, "Ta1–Br5": 3.21, "Ta1–Br6": 2.45, "Br5–Si7": 2.43}, "bader_charge_e": -0.03, "bader_charges_e": {"Ta1": 1.9, "Br2": -0.47, "Br3": -0.4, "Br4": -0.44, "Br5": -0.55, "Br6": -0.43, "Si7": 0.36}, "work_function_eV": {"the_layer_alone": 4.92, "with_it": 4.89}, "wavenumbers_cm-1": "15i 13 22 26 37 44 58 61 68 84 88 96 107 110 175 202 233 239 256 272 284", "structure_Å": "Ta1 0.00 0.00 4.31; Br2 1.09 -2.02 3.32; Br3 2.04 1.06 5.03; Br4 -1.42 2.01 4.47; Br5 -2.80 -1.10 3.19; Br6 -0.97 -1.24 6.19; Si7 -3.00 -2.15 1.01; Si(l) 0.06 0.66 1.73; Si(s) -3.48 -0.90 -1.34; Si(s) -2.14 -3.75 -1.04; Si(l) -0.98 -0.75 0.12; Si(l) -0.77 -3.05 0.81; Si(l) -4.55 -3.96 0.30"}}, "notes": ["The equation's Si* is a further atom on the whole layer, which is often bound more weakly than the layer's own, and its coverage isn't the layer's. Handing the same piece to the layer's own atoms is another step, the plain splitting."], "doubts": ["Some of these results are doubtful; see the notes after them."], "notes_on_the_results": {"doubts": ["In rev-vdW-DF2 1 of 4 starts of TaBr5* on the clean face didn't stay as they were. The lowest of those became TaBr4* + Br*, 0.38 eV above the given state, which may be short-lived.", "Si* moves an atom of the slab or the layer by 1.28 Å, so it doesn't simply lie on the face as that was cut."]}, "run_times": ["a search for a fragment's layers with the learned potential PET-MAD (120 atoms): 3,167 s on 16 vCPUs (AMD EPYC).", "anneals by molecular dynamics, and relaxations with a learned potential, and not DFT (105 atoms): 94 s on one shared H100.", "relaxations with a learned potential, and not DFT (105 atoms): 2 s on one shared H100.", "rev-vdW-DF2 relaxation of a slab in our DFT code, 5 runs (105 atoms): 73 to 184 s each on 16 vCPUs (AMD EPYC).", "rev-vdW-DF2 single point on a slab in our DFT code, with a search for lower electronic states, 4 runs (105 to 112 atoms): 32 to 526 s each on 16 vCPUs (AMD EPYC).", "a search for a fragment's poses with the learned potential PET-MAD (111 atoms): 1,450 s on 16 vCPUs (AMD EPYC).", "a search for a step's saddles with the learned potential PET-MAD (112 atoms): 2,997 s on 16 vCPUs (Intel Xeon).", "rev-vdW-DF2 search for a saddle and its ends in our DFT code, with the learned potential PET-MAD choosing the steps (112 atoms): 1,273 s on 16 vCPUs (Intel Xeon).", "r²SCAN+rVV10 single point on a slab in our DFT code, with a search for lower electronic states, 2 runs (105 to 112 atoms): 367 to 628 s each on 16 vCPUs (Intel Xeon).", "optB88-vdW single point on a slab in our DFT code, with a search for lower electronic states, 2 runs (105 to 112 atoms): 74 to 169 s each on 16 vCPUs (AMD EPYC, Intel Xeon).", "RPBE single point on a slab in our DFT code, with a search for lower electronic states, 2 runs (105 to 112 atoms): 79 to 213 s each on 16 vCPUs (AMD EPYC, Intel Xeon).", "rev-vdW-DF2 force constants of an adsorbate by finite differences in our DFT code, 2 runs (112 atoms): 724 to 1,555 s each on 16 vCPUs (Intel Xeon)."]}